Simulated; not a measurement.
{"formula": "Rb2CaZnAs2", "space_group": "Ibam", "property": "effective masses", "method": {"name": "r²SCAN+rVV10 without spin–orbit coupling or phonons, as the bare bands' conductivity masses, averaged over each edge's carriers at 300 K", "program": "The DFT code and BoltzTraP2 26.3.1", "known_error": "In our tests against HSE06 with spin–orbit coupling, r²SCAN's mean masses were 8% off for the electrons of 12 semiconductors and 13% off for the holes of nine, which were mostly too light."}, "notes": ["A carrier's mass is the harmonic mean over directions.", "The distance to the next band is the least at one k-point, among the states within 0.1 eV of the edge.", "Coordinates of k are in the reciprocal axes of the conventional cell.", "The remaining notes are on the crystal's structure and ground state.", "The gap in r²SCAN+rVV10 is typically 20 to 30% too narrow, by our tests."], "structure": {"cell": {"a": 6.725, "b": 15.548, "c": 6.814}, "sites": [["Rb", "8j", 0.2323, 0.3207, 0], ["Ca", "4a", 0, 0, 0.25], ["Zn", "4b", 0.5, 0, 0.25], ["As", "8j", 0.2196, 0.5885, 0]], "relaxed_in": "r²SCAN+rVV10", "starting_structure": "a calculated one from the Alexandria database"}, "values": {"electron_mass_mₑ": 0.2, "electron_masses_by_direction_mₑ": {"along c": 0.18, "along a": 0.21, "along b": 0.22}, "electron_density_of_states_mass_mₑ": 0.19, "effective_density_of_conduction_states_at_300_K_per_cm3": 2.1e+18, "conduction_bottom_at": "Γ", "distance_to_the_next_conduction_band_eV": 0.31, "hole_mass_mₑ": 1.3, "hole_masses_by_direction_mₑ": {"along a": 0.57, "along c": 2.7, "along b": 4.5}, "hole_density_of_states_mass_mₑ": 2.8, "effective_density_of_valence_states_at_300_K_per_cm3": 1.2e+20, "valence_top_at": "near k = (0.46, 0, 0.03)", "distance_to_the_next_valence_band_eV": 0.17}, "ground_state": {"method": "r²SCAN+rVV10", "program": "dft", "energy_above_hull_meV_per_atom": 35, "magnetic_order": "none"}, "run_times": {"this_property": ["r²SCAN+rVV10 single point with band energies, 6 runs (12 atoms, 32 k-points): from 7 s (bands at 92 k-points) to 30 s (bands at 320 k-points) on 16 vCPUs, summing to 95 s.", "r²SCAN+rVV10 single point with band energies (12 atoms, 32 k-points, bands at 1 k-point): 15 s on 4 vCPUs (Intel Xeon).", "BoltzTraP2, band interpolation and Boltzmann transport (12 atoms, 5 bands, 538 irreducible k-points): 9 s on 4 vCPUs (AMD EPYC).", "Together these used 27 vCPU-minutes."]}}